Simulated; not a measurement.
{"formula": "BaCuCrS3", "space_group": "P2_1/m", "property": "orbital make-up of the electronic states", "method": {"name": "r²SCAN, with Löwdin's projections of the states", "program": "our DFT code", "known_error": "In our tests on 61 crystals, our DFT code and VASP agreed within 0.05 eV on a centre and 1 point on a share nine times in ten, but another choice of orbitals often changes a share by 10 to 60% of itself, and typically moves a centre by 0.1 eV, or by 0.3 for an early metal's d and 0.7 for a metal's p."}, "notes": ["Our DFT code projects the states on free atoms' orbitals, made orthogonal by Löwdin's method, and our own script averages over energy, so counts and shares are approximate.", "A shell's centre is the mean energy of the middle 80% of its filled states, over all its element's atoms, and its marks are the means around their 10% and 90% points. Its count includes its share of the bonds, so a formally empty shell has one too.", "Energies are from the valence-band top, and states are counted down to −12 eV, or −17 for Ba 5p, Cr 3d and S 3p. A shell may have gaps between its marks, so its centre is a mean and needn't be a level. Weight in a distant band can pull a mark far out, and the centre too.", "The shares of the highest filled and the lowest empty state are means over any states that are degenerate with them. Those within 0.3 eV can differ, since a flatter band nearby can outweigh that state.", "The rest of the states lies in shells that aren't named, such as most elements' outer s, or in no orbital, as between the atoms. Most metals' empty p shells aren't projected on, so their neighbours' counts and shares take in part of that weight.", "The empty d shell of Ba is projected on for the shares, and not for the counts.", "The d shell of Ba is wide enough to take in part of the neighbours' states, so its weight in the filled states can be too high.", "These states are calculated without spin–orbit coupling, which would split Ba 5p.", "The remaining notes are on the crystal's structure and ground state.", "r²SCAN can choose the wrong magnetic order, or give one to a crystal that really has none."], "caution": "The crystal's structure or ground state is in some doubt; see the notes after the results.", "structure": {"cell": {"a": 7.805, "b": 3.808, "c": 8.749, "beta": 108.74}, "sites": [["Ba", "2e", 0.2183, 0.25, 0.2595], ["Cu", "2e", 0.0811, 0.25, 0.5933], ["Cr", "2e", 0.6715, 0.25, 0.1483], ["S", "2e", 0.1255, 0.25, 0.8657], ["S", "2e", 0.5331, 0.25, 0.8601], ["S", "2e", 0.7617, 0.25, 0.4454]], "relaxed_in": "r²SCAN", "starting_structure": "a calculated one from the Alexandria database"}, "values": {"filled_shells": {"Ba 5p": {"electrons_per_atom": 6.0, "centre_eV": -13.49, "lower_mark_eV": -14.5, "upper_mark_eV": -12.5}, "Cu 3d": {"electrons_per_atom": 9.7, "centre_eV": -2.33, "lower_mark_eV": -4.2, "upper_mark_eV": -1.0}, "Cr 3d": {"electrons_per_atom": 4.7, "centre_eV": -2.95, "lower_mark_eV": -5.8, "upper_mark_eV": -1.5}, "S 3p": {"electrons_per_atom": 5.0, "centre_eV": -3.7, "lower_mark_eV": -5.5, "upper_mark_eV": -1.3}}, "shares_within_0.3_eV_of_the_valence_band_top_percent": {"S 3p": 49, "Cu 3d": 43, "Cr 3d": 4, "Ba 5d": 3, "the rest": 2}, "shares_within_0.3_eV_of_the_conduction_band_bottom_percent": {"Cr 3d": 53, "S 3p": 25, "Ba 5d": 9, "Cu 3d": 1, "the rest": 11}, "shares_of_the_highest_filled_state_percent": {"S 3p": 54, "Cu 3d": 41, "Ba 5d": 2, "Cr 3d": 2, "the rest": 1}, "shares_of_the_lowest_empty_state_percent": {"Cr 3d": 48, "Ba 5d": 29, "S 3p": 8, "Cu 3d": 2, "the rest": 13}}, "ground_state": {"method": "r²SCAN", "program": "our DFT code", "energy_above_hull_meV_per_atom": 9, "magnetic_order": "antiferromagnetic"}, "notes_on_the_results": {"notes": ["The highest energy at which Ba 5p holds most of the states is −13.07 eV, with no empty range between that and the next filled states.", "The remaining notes are on the crystal's structure and ground state.", "Without a U, the gap in r²SCAN of a compound with moments on an open d shell can be several times too narrow."]}, "run_times": {"this_property": ["Our DFT code, r²SCAN single point with density of states, 2 runs (24 atoms, 96 k-points, 420-point k-mesh for the density of states, spin-polarised): 1.7 to 2.9 min each on 16 vCPUs.", "Of these, the runs added for the analysis of the shells (methods run: r²SCAN) used 46 vCPU-minutes.", "Of these, the runs added for the analysis of the band edges (methods run: r²SCAN) used 28 vCPU-minutes.", "A calculation may also rest on runs that weren't added for it."]}}